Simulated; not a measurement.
{"property": "capture of carriers at a defect's level", "host": "SiGe, ordered as zinc blende (the real alloy is random)", "formula": "SiGe", "space_group": "F-43m", "defect": "P on a site of Ge next to a vacancy of Si", "symbol": "P_Ge–v_Si", "level": "(0/-1)", "series": ["Capture at the levels of P_Ge–v_Si in SiGe, ordered as zinc blende (the real alloy is random)", "Capture at the (0/-1) level of P_Ge in SiGe, ordered as zinc blende (the real alloy is random), alone and with a neighbouring defect", "Capture at the (0/-1) level of v_Si in SiGe, ordered as zinc blende (the real alloy is random), alone and with a neighbouring defect"], "method": "Every value is calculated by DFT, and not measured, in our plane-wave PAW DFT code. Each is under its method's name: the screened hybrid HSE06; DD-r²SCAN, which is r²SCAN with a share of 1/ε∞ = 0.081 of unscreened exact exchange; the middle-range hybrid HISS; or plain r²SCAN, whose gap is too narrow. The cell has 216 sites, on r²SCAN's lattice, with a shifted 2×2×2 k-mesh and smooth cutoffs centred on 360 eV (HSE06 and HISS) and 390 eV (DD-r²SCAN and r²SCAN). The defect's runs and the band edges take large frozen cores for Ge. Each charge's start came from a search of many sites, shapes and spins in r²SCAN and HSE06, on an earlier build. HSE06 relaxed those starts. To find two states that a downhill path joins, one charge's structure is then given the other charge and relaxed. Each method relaxed both states at those spins, and followed each along the line through the minima, with closed shells kept unpolarised. Lower electronic states were searched for at both minima's structures, and not at the other points. The points take a looser SCF tolerance than the default, which moved a test's energy by under 0.2 meV. Where the carrier leaves its orbital on the defect, the difference of the two curves is extended as a straight line. Levels have Kumagai and Oba's correction (Phys. Rev. B 89, 195205), and count from that method's own band edges. Cross-sections follow Alkauskas, Yan and Van de Walle (Phys. Rev. B 90, 075202), on each method's anharmonic curves. All take HSE06's electron–phonon coupling with the bands within 26 meV of the edge, uncorrected for the cell's charge, and a point charge's Sommerfeld factor at HSE06's harmonic mean mass. That analysis is by our own code. There is no spin–orbit coupling, dispersion term, vibrational entropy or narrowing of the gap by vibrations.", "lab_check": {"result": "This kind missed most of the marks that were set before it was compared with measurements. Only its levels passed. The figures are HSE06's, mostly for Si, Ge and GaN, and no gate oxide or silicon nitride was checked.", "levels": "Passed in HSE06 and DD-r²SCAN, and missed in the other two. 55 of 57 were found, and missed by 0.13 eV on average (10% of the gap), and by up to 0.67. DD-r²SCAN's missed by 0.13, HISS's by 0.18 and r²SCAN's by 0.28. Differences within a host missed by 0.14 eV, which is 90% of their mean size, though those over 0.2 eV had the right sign in 93% of pairs. The only three in oxides (Ga₂O₃ and ZnO) were all about 0.4 eV too shallow (34 to 71% of their depth). HSE06's gaps of GaN and AlN are 8% too narrow, and the other hybrids' 5 to 16% too wide. Oxides' gaps may be further off.", "relaxation_energies": "Missed. 20 were too large by 0.17 eV on average (53% of the measured mean), as an offset and not a factor, and the other hybrids' were larger still. In GaN about 0.07 eV of that comes from how the measured ones are defined. Changes within a host were good to 28%, and those over 0.1 eV had the right sign in 96% of pairs. Ten phonon energies were 37% too low, largely as they leave out the ions beyond the cell.", "light": "Missed. All 16 energies were too low, by 0.45 eV on average (17%; DD-r²SCAN's missed by 12% and HISS's by 11%) and by up to 1.3 in ZnO, though changes over 0.2 eV within a host all had the right sign. Ten widths in GaN were within 11% on average, but their order was unreliable.", "cross_sections": "Missed badly. 30 of 44 got a value. The 16 that release under three times their relaxation energy were off by a median factor of 10, and by up to 10⁵. The other 14 were off by a median factor of about 6,000, and by up to 10¹⁰ or more, nearly all too low, as were all 7 at attractive centres.", "barriers": "Missed. The cross-sections' own had a value for only 11, which missed by 0.02 eV on average, or as much as their size. Of the 16 classical barriers on the curves, 8 were under 0.1 eV, and the rest were 0.12 to 2.3 eV. So a high barrier or a small cross-section here doesn't show that the real capture is slow."}, "known_error": "A random sample, of 69 levels of 25 defects, was repeated in HSE06 in a cell about twice as large, at one k-point. In gaps over 2 eV the levels moved by 0.3% of the gap on average, the relaxation energies by 1.5% of their mean and the barriers by 5% of theirs. In narrower gaps those were 1.3%, 7% and 27%, the last mostly in a few cases. Cross-sections typically moved under twofold, but at worst by over 10⁵ (in Ge). By the later, fuller set of those repeats, about one in nine distances between the minima, and one in seven Huang–Rhys factors, moved by 10% or more. Searching 26 crossings in all coordinates changed their barriers by about 20% of their mean, and lowered 5 by over 0.1 eV. In a small cell, VASP's HSE06 repeated 172 sums of the two relaxation energies to 0.3% of their mean in the wider gaps, and to 0.5% in the narrower. In one more it ended in another electronic state, and was 55% higher. A barrier that rests on an extended curve is rough. Searching 61 defects again, with three times the random moves, found a lower state at 7 of their 183 stable charges (4%).", "definitions": "Q is the mass-weighted distance along the straight line from the higher charge's minimum (x = 0) to the lower's (x = 1). A charge's relaxation energy is its energy at the other's structure above its own minimum. Its phonon energy is from the cell's curvature along Q about that minimum, and its Huang–Rhys factor counts the phonons in its relaxation. A barrier on the curves is the least classical energy at which the two states meet, with the carrier at its band's edge. Tunnelling or a crossing off the line can make a real activation energy far lower, and a repulsive centre's field adds to it. Marcus's is (released − λ)²/4λ, for the mean relaxation energy λ, where the two are within twofold. A capture is inverted if it releases more than the final charge's relaxation energy. Light's energies are vertical ones, between the level and that band's edge. They're given where they lie in the gap and both charges keep the carrier on the defect, and don't show that it glows. A width is at half height, for a Gaussian. It takes one vibration along the line for all those in the cell, and so is narrower than they would give wherever soft and stiff ones both take part. A cross-section is for direct capture by many phonons alone, into one final structure, and is the coefficient over √(3kT/m), with the density-of-states mass. It leaves out capture through excited or hydrogen-like states, other vibrations, Auger capture and light, so a real one can be far larger. The carrier is taken to be in its band, though many oxides trap holes by themselves. A host's atom between the sites, with an empty site beside it, has sometimes just swung aside by about 1 Å, with its bonds whole. A small v is a vacancy.", "notes_with_values_in_HSE06_unless_they_name_another_method": ["Some of these results are doubtful; see the notes after them."], "band_gap_eV": {"HSE06": 1.09, "DD-r²SCAN": 1.1, "HISS": 1.35, "r²SCAN": 0.77}, "level_above_valence_band_eV": {"HSE06": 0.47, "DD-r²SCAN": 0.42, "HISS": 0.63, "r²SCAN": 0.28}, "distance_between_the_minima_u½Å": {"HSE06": 4.02, "DD-r²SCAN": 3.64, "HISS": 4.11, "r²SCAN": 3.06}, "longest_move_of_an_atom_Å": {"HSE06": 0.24, "DD-r²SCAN": 0.23, "HISS": 0.25, "r²SCAN": 0.19}, "states": [{"charge": 0, "net_spin_μB": 1, "structure_in_HSE06": "One P lies on a 4-fold site of Ge, with 3 Si at 2.29 to 2.30 Å. A 4-fold site of Si is empty, 2.39 Å from the P.", "relaxation_energy_eV": {"HSE06": 0.15, "DD-r²SCAN": 0.13, "HISS": 0.14, "r²SCAN": 0.06}, "phonon_energy_meV": {"HSE06": 10, "DD-r²SCAN": 10, "HISS": 10, "r²SCAN": 9}, "Huang_Rhys_factor": {"HSE06": 16.0, "DD-r²SCAN": 13.0, "HISS": 14.0, "r²SCAN": 7.1}}, {"charge": -1, "net_spin_μB": 2, "structure_in_HSE06": "One P lies on a 4-fold site of Ge, with 3 Si at 2.30 Å. A 4-fold site of Si is empty, 2.38 Å from the P.", "relaxation_energy_eV": {"HSE06": 0.18, "DD-r²SCAN": 0.15, "HISS": 0.19, "r²SCAN": 0.11}, "phonon_energy_meV": {"HSE06": 10, "DD-r²SCAN": 10, "HISS": 10, "r²SCAN": 10}, "Huang_Rhys_factor": {"HSE06": 18.0, "DD-r²SCAN": 14.0, "HISS": 19.0, "r²SCAN": 11.0}}], "electron_capture": {"reaction": "P_Ge–v_Si(0) + e⁻ → P_Ge–v_Si(-1)", "centre": "neutral", "energy_released_eV": {"HSE06": 0.62, "DD-r²SCAN": 0.68, "HISS": 0.72, "r²SCAN": 0.49}, "barrier_rests_on_an_extended_curve_in": "DD-r²SCAN", "barrier_on_the_curves_eV": {"HSE06": 0.44, "DD-r²SCAN": 0.72, "HISS": 0.55, "r²SCAN": 0.36}, "Marcus's_barrier_eV": {"HSE06": 0.32, "DD-r²SCAN": 0.53, "HISS": 0.46, "r²SCAN": 0.47}, "emitted_light_eV": {"HSE06": 0.45, "DD-r²SCAN": 0.53, "HISS": 0.53, "r²SCAN": 0.38}, "its_width_at_0_K_eV": {"HSE06": 0.09, "DD-r²SCAN": 0.09, "HISS": 0.1, "r²SCAN": 0.08}, "absorbed_light_that_frees_the_carrier_eV": {"HSE06": 0.77, "DD-r²SCAN": 0.8, "HISS": 0.86, "r²SCAN": 0.56}, "doubts_on_the_cross_section": "In HSE06 the capture releases over three times its relaxation energy, where one vibration gives far too little, and other routes usually take over.", "direct_multiphonon_cross_section_at_300_K_cm²": {"HSE06": 1.1e-20, "DD-r²SCAN": 3.6e-24, "HISS": 3.1e-22, "r²SCAN": 7.2e-20}, "its_range_among_the_hybrids_in_decades": 3.5, "in_HSE06": {"coupling_eV_per_u½Å": 0.005, "coupling_taken_at": "P_Ge–v_Si(-1)", "Sommerfeld_factor_at_300_K": 1.0, "coefficient_at_300_K_cm³_per_s": 2.1e-13, "cross_section_cm²": {"150 K": 2.6e-24, "450 K": 4.8e-19}, "its_activation_energy_near_300_K_eV": 0.27}}, "hole_capture": {"reaction": "P_Ge–v_Si(-1) + h⁺ → P_Ge–v_Si(0)", "centre": "attractive", "energy_released_eV": {"HSE06": 0.47, "DD-r²SCAN": 0.42, "HISS": 0.63, "r²SCAN": 0.28}, "barrier_rests_on_an_extended_curve_in": "HSE06, DD-r²SCAN, HISS and r²SCAN", "barrier_on_the_curves_eV": {"HSE06": "0.2 to 0.3, by where the extension begins", "DD-r²SCAN": "0.2 to 0.3, by where the extension begins", "HISS": 0.33, "r²SCAN": "0.3 to 0.8, by where the extension begins"}, "Marcus's_barrier_eV": {"HSE06": 0.14, "DD-r²SCAN": 0.15, "HISS": 0.32, "r²SCAN": 0.11}, "emitted_light_eV": {"HSE06": 0.32, "DD-r²SCAN": 0.29, "HISS": 0.49, "r²SCAN": 0.22}, "its_width_at_0_K_eV": {"HSE06": 0.07, "DD-r²SCAN": 0.07, "r²SCAN": 0.03}, "absorbed_light_that_frees_the_carrier_eV": {"HSE06": 0.65, "DD-r²SCAN": 0.57, "HISS": 0.82, "r²SCAN": 0.39}, "doubts_on_the_cross_section": "An attractive centre often captures much faster through its hydrogen-like states.", "direct_multiphonon_cross_section_at_300_K_cm²": {"HISS": 4.9e-18}, "in_HSE06": {"coupling_eV_per_u½Å": 0.012, "coupling_taken_at": "P_Ge–v_Si(0)", "Sommerfeld_factor_at_300_K": 5.4}}, "agreement_between_methods": {"the_level_lies": {"in the gap's lower half": "HSE06, DD-r²SCAN, HISS and r²SCAN"}, "the_electron's_capture_is": {"inverted": "HSE06, DD-r²SCAN, HISS and r²SCAN"}, "the_hole's_capture_is": {"inverted": "HSE06, DD-r²SCAN, HISS and r²SCAN"}, "range_of_λ_among_the_hybrids_as_percent_of_its_mean": 19}, "atoms_in_HSE06": {"orbital_that_takes_the_carrier": "By Löwdin's projections at x = 0.5 and one k-point, which can make like atoms differ, it has 23% on Ge2 (mostly p) and 23% on Ge1 (mostly p), and 15% on the half of the atoms that is furthest from the defect.", "bonds_and_near_distances_that_change_most_Å_from_0_to_-1": ["Ge1–Ge2 3.116 → 3.426", "Ge3–Ge2 3.669 → 3.429", "Ge3–Ge1 3.669 → 3.429", "Si5–Ge2 2.514 → 2.435", "Ge1–Si4 2.514 → 2.435", "Si5–Ge4 2.474 → 2.424", "Ge5–Si4 2.474 → 2.424", "Ge3–Si6 2.397 → 2.434", "Ge3–Si7 2.397 → 2.434"], "shortest_distances_between_a_vacancy's_neighbours_Å": ["Ge–Ge 3.12 → 3.43 (3.92 in the perfect crystal)", "Ge–Ge 3.67 → 3.43 (3.92 in the perfect crystal)", "Ge–Ge 3.67 → 3.43 (3.92 in the perfect crystal)", "Ge–P 3.74 → 3.73 (3.92 in the perfect crystal)", "Ge–P 3.75 → 3.73 (3.92 in the perfect crystal)", "Ge–P 3.90 → 3.73 (3.92 in the perfect crystal)"], "columns": "atom | place at x = 0, in Å from the defect's middle | move to x = 1, in Å | moments at x = 0 and 1, in μB", "nearest_atoms": ["P1 | 0.69 -0.69 0.69 | 0.00 0.00 -0.01 | 0.01 0.02", "Ge1 | 0.38 1.82 -2.07 | 0.09 0.13 0.12 | 0.03 0.30", "Ge2 | -1.82 -0.38 -2.07 | -0.13 -0.09 0.12 | 0.03 0.30", "Si1 | -0.55 -2.05 2.06 | -0.01 0.00 -0.02 | 0.00 0.00", "Si2 | 2.05 0.55 2.06 | 0.00 0.01 -0.02 | 0.00 0.00", "Si3 | 2.05 -2.05 -0.57 | 0.00 0.00 -0.01 | 0.01 0.00", "Ge3 | -2.07 2.07 0.64 | 0.12 -0.12 -0.17 | 0.42 0.30", "Si4 | 1.90 3.29 -0.71 | 0.10 0.11 -0.01 | 0.00 0.06", "Si5 | -3.29 -1.90 -0.71 | -0.11 -0.10 -0.01 | 0.00 0.06", "Si6 | -3.43 0.71 2.07 | 0.04 0.01 -0.07 | 0.05 0.06", "Si7 | -0.71 3.43 2.07 | -0.01 -0.04 -0.07 | 0.05 0.06", "Ge4 | -4.75 -3.37 -2.06 | -0.07 -0.06 0.00 | 0.00 0.03", "Ge5 | 3.37 4.75 -2.06 | 0.06 0.07 0.00 | 0.00 0.03"]}, "curves_in_HSE06": {"columns": "x | Q in u½Å | the cell's energy in eV above its own minimum, of P_Ge–v_Si(0) | of P_Ge–v_Si(-1). Brackets mark a point that the curve leaves out, as one charge's electrons are changing their state there or before it, and a dash one that wasn't obtained.", "points": ["-2.96 | -11.88 | 2.689 | –", "-2.34 | -9.42 | 1.461 | (2.279)", "-1.66 | -6.69 | 0.647 | 1.339", "-0.91 | -3.64 | 0.169 | 0.645", "0.00 | 0.00 | 0.000 | 0.176", "0.25 | 1.01 | 0.011 | 0.101", "0.50 | 2.01 | 0.042 | 0.046", "0.75 | 3.02 | 0.090 | 0.012", "1.00 | 4.02 | 0.153 | 0.000", "1.87 | 7.53 | (0.262) | 0.165", "2.63 | 10.58 | – | 0.620", "3.40 | 13.69 | – | 1.405", "4.22 | 16.97 | – | 2.612"]}, "host_crystal": {"primitive_cell_Å": ["2.7734 -2.7734 0.0000", "-2.7734 0.0000 -2.7734", "2.7734 2.7734 0.0000"], "supercell_matrix": [[3, 6, 3], [3, 0, 3], [3, 0, -3]], "nearest_image_Å": 16.6, "means_over_directions_in_HSE06": {"optical_permittivity": 12.37, "static_permittivity": 12.4}, "masses_of_one_band_and_valley_in_HSE06": {"electron": {"density_of_states": 0.33, "harmonic_mean": 0.26}, "hole": {"density_of_states": 0.46, "harmonic_mean": 0.16}}}, "notes_on_the_results": {"notes_with_values_in_HSE06_unless_they_name_another_method": ["P_Ge–v_Si(-1) has parallel spins that are shared among several atoms, which a hybrid's single determinant may favour too much.", "In the search for starts P_Ge–v_Si(-1) had another spin within 0.1 eV, so its spin is undecided.", "In HISS the carrier changes its orbital on the defect between the minima. The curves keep to one orbital, so barriers beyond that change are less sure."]}, "run_times": ["HSE06 relaxation and search for lower electronic states in our DFT code, 3 runs (215 atoms): 37 to 47 s each on one H100.", "HSE06 in our DFT code: both charges' relaxations, the points of both curves, and the searches for lower electronic states (215 atoms): 427 s on one H100.", "HSE06 relaxation of the perfect supercell, and band edges in the primitive cell, in our DFT code (216 atoms): 20 s on one H200.", "HSE06 electron–phonon couplings with the band edges in our DFT code (215 atoms): 362 s on one H100.", "DD-r²SCAN in our DFT code: both charges' relaxations, the points of both curves, and the searches for lower electronic states (215 atoms): 632 s on one H100.", "DD-r²SCAN relaxation of the perfect supercell, and band edges in the primitive cell, in our DFT code (216 atoms): 28 s on one H200.", "HISS in our DFT code: both charges' relaxations, the points of both curves, and the searches for lower electronic states (215 atoms): 441 s on one H100.", "HISS relaxation of the perfect supercell, and band edges in the primitive cell, in our DFT code (216 atoms): 24 s on one H200.", "r²SCAN in our DFT code: both charges' relaxations, the points of both curves, and the searches for lower electronic states (215 atoms): 4,423 s on 32 vCPUs (AMD EPYC 9755).", "r²SCAN relaxation of the perfect supercell, and band edges in the primitive cell, in our DFT code (216 atoms): 45 s on 32 vCPUs (AMD EPYC)."]}